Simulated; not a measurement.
{"formula": "Si2ON2", "space_group": "Cmc2_1", "property": "point defect", "of": {"defect": "Ru on Si's site"}, "method": {"name": "r²SCAN supercell at one k-point, searched from several starting structures in PBEsol, corrected for its size, and set against HSE06's band edges, with the energies of the states that are stable or nearly so from a larger supercell of 160 atoms", "program": "VASP 6.6.1, with our DFT code for the band edges and the permittivity, and pydefect 0.10.1 for the correction", "known_error": "Twenty-nine levels of Ti to Cu, nearly all in tetrahedral semiconductors, were 0.2 eV from measured ones on average, but both in gaps of over 3.5 eV were 0.8 too high; formation energies were 0.5 eV off for Schottky and Frenkel pairs, nearly all in halides, and a like calculation of neutral oxygen vacancies was 0.8 eV off; those tests had no larger supercell and no 4d or 5d guest."}, "notes": ["Charges from +4 to −4 were calculated, in a supercell of 80 atoms whose images lie 10.5 Å apart. There, at one mean-value k-point, away from Γ, VASP relaxed 67 defect structures with PBEsol, and then, with r²SCAN, the best at each charge that the defect held. A relaxation stops, often at its first step in the second functional, once it is predicted to gain under 4 meV more in the first or 8 meV in the second, and that gain is counted. One that runs out of steps may have up to 50 meV left. The size correction (after Kumagai and Oba) uses a static permittivity of 5.3 to 6.4 by axis.", "The remaining notes are on the crystal's structure and ground state.", "The gap in r²SCAN is typically 20 to 30% too narrow, by our tests."], "caution": "Some of these results are doubtful; see the notes after them.", "structure": {"cell": {"a": 8.885, "b": 5.501, "c": 4.856}, "sites": [["Si", "8b", 0.1768, 0.1506, 0], ["O", "4a", 0, 0.2108, 0.0513], ["N", "8b", 0.2183, 0.1241, 0.6552]], "relaxed_in": "r²SCAN", "starting_structure": "a measured one from the Crystallography Open Database"}, "values": {"host_band_gap_eV": 6.61, "stable_charges": [2, 1, 0, -1, -2, -3, -4], "transition_levels": [{"charges": "+2/+1", "above_valence_band_eV": 0.22, "below_conduction_band_eV": 6.38}, {"charges": "+1/0", "above_valence_band_eV": 1.76, "below_conduction_band_eV": 4.84}, {"charges": "0/-1", "above_valence_band_eV": 3.75, "below_conduction_band_eV": 2.85}, {"charges": "-1/-2", "above_valence_band_eV": 5.09, "below_conduction_band_eV": 1.52}, {"charges": "-2/-3", "above_valence_band_eV": 5.17, "below_conduction_band_eV": 1.44}, {"charges": "-3/-4", "above_valence_band_eV": 6.36, "below_conduction_band_eV": 0.25}], "formation_energy_with_fermi_level_at_valence_band_top_eV": {"+2": 3.44, "+1": 3.66, "0": 5.42, "-1": 9.18, "-2": 14.27, "-3": 19.44, "-4": 25.8}, "formation_energy_with_fermi_level_in_mid_gap_eV": 5.42, "growth_for_these_energies": {"favours_the_defect": "most", "chemical_potentials_from_elements_at_0_K_eV": {"Ru": 0.0, "Si": -1.71}, "in_equilibrium_with": ["N₂ gas at 1000 K and 1 bar", "elemental Ru", "solid SiO₂ from the Materials Project"]}, "unpaired_electrons": {"+2": null, "+1": 1, "0": 0, "-1": 1, "-2": null, "-3": 1, "-4": 2}, "capture_of_a_carrier": {"charge_before": -1, "captures": "hole", "zero_phonon_line_eV": 3.75, "relaxation_energy_eV": 1.17, "mean_phonon_energy_meV": 77, "huang_rhys_factor": 15.3, "classical_barrier_to_nonradiative_capture_eV": 1.42, "emission_peak_if_radiative_eV": 2.58, "emission_width_at_300_K_eV": 0.74}}, "ground_state": {"method": "r²SCAN", "program": "our DFT code", "energy_above_hull_meV_per_atom": 0, "magnetic_order": "none"}, "notes_on_the_results": {"notes": ["Aligned by the mean electrostatic potential, HSE06's valence-band top lies 0.71 eV below r²SCAN's, and its conduction-band bottom 0.27 eV above r²SCAN's, whose gap is 5.63 eV with the supercell's settings. Unless it is said below, a deep level stays put while those edges move, so its depth changes by that edge's shift.", "With r²SCAN, VASP also relaxed the states that are stable or nearly so in a larger supercell, of 160 atoms whose images lie 13.2 Å apart, and corrected them likewise. That changed their energies by −0.06 eV at +2, −0.03 eV at +1, −0.02 eV at 0, −0.01 eV at −1, −0.01 eV at −2, −0.04 eV at −3 and −0.10 eV at −4. The results include those changes, while the structures, the relaxation that follows a capture and any other state's energy are the first cell's. Counting from the valence-band top, the first cell alone gave (+2/+1) at 0.19 eV; (+1/0) at 1.75 eV; (0/−1) at 3.75 eV; (−1/−2) at 5.08 eV; (−2/−3) at 5.20 eV; (−3/−4) at 6.42 eV.", "At a charge of −2, it has 3 N at 1.98 to 2.08 Å and 1 O at 2.17 Å, where Si had 1 O at 1.62 Å and 3 N at 1.72 Å, and lies 0.6 Å off the site, and one O atom has moved 1.4 Å off its site. At a charge of −3, with one unpaired electron and 84% of the atoms' spin on one Ru, it has 3 N at 2.01 to 2.20 Å, 1 O at 2.17 Å and 1 Si at 2.30 Å, where Si had 1 O at 1.62 Å and 3 N at 1.72 Å, and lies 0.6 Å off the site, and one O atom has moved 1.5 Å away from the defect's site. At a charge of −1, with one unpaired electron and 83% of the atoms' spin on one Ru, it has 1 O at 1.95 Å and 3 N at 2.00 Å, where Si had 1 O at 1.62 Å and 3 N at 1.72 Å, and lies 0.3 Å off the site, and one O atom has moved 0.7 Å away from the defect's site. At a charge of 0, it has 1 O at 1.84 Å and 3 N at 1.92 to 1.97 Å, where Si had 1 O at 1.62 Å and 3 N at 1.72 Å. At a charge of −4, with two unpaired electrons and 88% of the atoms' spin on one Ru, it has 3 N at 2.06 to 2.25 Å, 1 O at 2.17 Å and 1 Si at 2.23 Å, where Si had 1 O at 1.62 Å and 3 N at 1.72 Å, and lies 0.7 Å off the site, and one O atom has moved 1.5 Å away from the defect's site.", "At a charge of −1 the defect can capture a hole from the valence-band top, which frees 3.75 eV. The atoms then move, by 3.7 amu^½ Å in mass-weighted distance, and give 1.17 eV to phonons, so the emission peaks at 2.58 eV. Of that relaxation, 0.28 eV is the correction for the cell's size, mostly for the ions' polarisation beyond it. The motion and its forces are only those within the cell. By the forces that set off that motion, the phonons' mean energy is 77 meV, and so the Huang–Rhys factor is 15. That makes the band 0.71 eV wide at half its height in the cold, and 0.74 eV at 300 K. The two states' parabolas cross 1.4 eV up, which is the classical barrier to capture without light. Any error in HSE06's gap passes into these energies. Stiff modes rule the phonons' mean energy, so the Huang–Rhys factor is a lower bound. This isn't the light of a transition within Ru's own d or f shells, which wasn't calculated. The hole is taken from its band's edge, though by this method it first traps itself in this crystal, by 0.26 eV, which would lower the zero-phonon line by as much. In our tests in GaN, this method's emission peaks were 0.15 to 0.9 eV too low.", "Where Ru has a partly filled d or f shell, its levels are less sure, since r²SCAN misplaces such a shell. The spin isn't settled, since in the first supercell, with no unpaired electrons the charge of +2 lies only about 0.13 eV higher than with two; and with two unpaired electrons the charge of −2 lies only about 0.06 eV higher than with none. That near the valence-band top, and at so high a charge, (+2/+1) may not lie in the gap at all, given the error of the correction for the cell's size. That near the conduction-band bottom, and at so high a charge, (−3/−4) may not lie in the gap at all, given the error of the correction for the cell's size.", "With the Fermi level at the valence-band top, the formation energy is 7.63 eV at a charge of +4. By these runs that charge is never stable, and in a larger cell the defect may not keep it.", "N₂ and O₂ are taken as no richer than at 1000 K and 1 bar, and all else is at 0 K. With the Fermi level less than 0.16 eV below the conduction-band bottom its energy is below zero, so it would form until it had pushed the Fermi level back. The supercell's shape and volume were held, and the strain around this Ru reaches its images, so the formation energies may be too high or too low.", "The size correction reaches 4.5 eV in the first supercell, so the energy at a charge of −3 and −4 is less sure. The level (+2/+1) lies inside r²SCAN's own valence band, and would leave the gap if it moved with that edge to HSE06's. The level (−3/−4) lies inside r²SCAN's own conduction band, and would leave the gap if it moved with that edge to HSE06's. By this method, the last hole at a charge of +2 is bound hardly more deeply, if at all, than one that traps itself in the perfect crystal, which gains 0.26 eV with its self-interaction avoided. So it may belong or pass to the host, and that charge may not be stable. By this method, the last electron at a charge of −4 is bound hardly more deeply, if at all, than one that traps itself in the perfect crystal, which gains perhaps 0.17 eV with its self-interaction avoided. So it may belong or pass to the host, and that charge may not be stable. The charge −2 is stable by only 0.04 eV, which is within this method's error, so it may not be stable at all. Its structure at a charge of +2 and +1 isn't described here, and may differ by bonds that are broken or made. Each charge's spin was chosen at a k-point that splits degenerate levels, and in PBEsol unless another came close there, so a higher one may be the true one. Only the nearest neighbours are listed, so longer bonds may be left out. HSE06 often makes so wide a gap too narrow, by a few tenths of an eV or, in the widest, by over 2 eV, so levels may lie further from one edge or both than is given, and one just inside the true gap may be missed. The edges' error also passes into the formation energies of charged states, and of those with a shallow or localised carrier.", "This defect has no settled list of stable charges in HSE06, so the functionals aren't compared on those, or on whether it has donor or acceptor levels. Of the levels that can be compared, (+1/0) differs most: r²SCAN and HSE06 put it 27% and 21% of the way up their gaps, and differ by 6% of the gap. Levels that aren't settled in HSE06 are left out of this comparison, and the functionals may differ more on those. These results aren't independent: the hybrid starts from r²SCAN's structures and spins and tries no other charge, and r²SCAN takes HSE06's band edges. The defect wasn't calculated in DD-RSH-CAM.", "Across a series of dopants on Si's site in this crystal, r²SCAN, HSE06 and DD-RSH-CAM mostly agree on the trend of the levels that all three give as values. Among 9 dopants, 36 pairs of those levels have the same charges and lie at least 5% of the gap apart in some functional, and all three put 34 of these pairs in the same order. That leaves out any level that one of them doesn't settle, on which they may agree less. On whether a dopant can turn positive, negative, both or neither anywhere in the gap, they agree for 6 of the 7 whose stable charges all three give."]}, "run_times": {"this_property": ["Our DFT code, r²SCAN single point (10 atoms, 72 k-points): 4 s on 4 vCPUs (AMD EPYC).", "Our DFT code, HSE06 single point with band energies (10 atoms, 60 k-points, bands at 2 k-points): 28 s on 16 vCPUs (AMD EPYC).", "Our DFT code, r²SCAN single point with band energies (10 atoms, 180 k-points, bands at 4 k-points): 5 s on 4 vCPUs (AMD EPYC).", "Our DFT code, r²SCAN DFPT Γ-point phonons, permittivity and Born charges with their ground state (10 atoms, 72 k-points, further k-points of its own for the field's response): 14 s on 16 vCPUs (AMD EPYC).", "pydefect, finite-size charge corrections, 73 runs: 1 to 3 s each on 4 vCPUs (AMD EPYC), summing to 2.6 min.", "Its runs, timed or not, include those on the perfect crystal, and any on an element, but not those behind its hull of competing phases."]}}